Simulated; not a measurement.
{"formula": "CaSn2S3", "space_group": "I4/mmm", "property": "relaxed structure and formation energy", "method": {"name": "r²SCAN", "program": "dft", "known_error": "On compounds other than oxides and halides in our tests, it missed measured formation enthalpies by 0.06 eV per atom and volumes by 1.6% on average. Its competing phases and elements may have used any of our builds. Put on one zero, their energies agreed within 0.13 meV per atom in nine of ten, but about one magnetic run in fifty ended in another state."}, "notes": ["A learned potential took the relaxation's first steps, and DFT finished it. No distortion of lower symmetry was looked for, except any that an order of spins or orbitals brings, so the crystal may be unstable against one.", "The values with spin–orbit coupling rest on a further run, with no atom moved. All the others leave it out.", "The hull is built from a list of measured and predicted phases of these elements, in the same method. Most of those were relaxed by a learned potential and then loosely by DFT, which in a few left the potential's cell as it was.", "A label such as S1 counts that element's sites, in the structure's order.", "The formation energy is relative to fcc Ca, grey Sn and orthorhombic S₈.", "Our list of phases has no other structure of this formula, so none was compared."], "caution": "Some of these results are doubtful; see the notes after them.", "structure": {"cell": {"a": 4.086, "c": 17.423}, "sites": [["Ca", "2a", 0, 0, 0], ["Sn", "4e", 0, 0, 0.3358], ["S", "2b", 0, 0, 0.5], ["S", "4e", 0, 0, 0.1625]], "relaxed_in": "r²SCAN", "before_relaxation": {"source": "a calculated one from the Alexandria database", "space_group": "I4/mmm", "cell": {"a": 4.104, "c": 17.494}, "sites": [["Ca", "2a", 0, 0, 0], ["Sn", "4e", 0, 0, 0.3357], ["S", "2b", 0, 0, 0.5], ["S", "4e", 0, 0, 0.1627]]}}, "values": {"formation_energy_eV_per_atom": -1.071, "energy_above_hull_meV_per_atom": 75, "cohesive_energy_eV_per_atom": 3.98, "band_gap_eV": 0.38, "gap_is_direct": false, "least_direct_gap_eV": 0.39, "density_g_per_cm3": 4.27, "volume_Å3_per_atom": 24.25, "magnetic_order": "none", "formation_energy_with_spin_orbit_eV_per_atom": -1.062, "band_gap_with_spin_orbit_eV": 0.33, "least_direct_gap_with_spin_orbit_eV": 0.33, "dimensions_of_bonding": 3, "is_polar": false, "nearest_neighbours_Å": {"Ca–S": 2.83, "Sn–S": 2.86}, "neighbours": {"Ca": "6 S (2 at 2.83 and 4 at 2.89 Å) [CaS₆ octahedron]", "Sn": "6 S (1 at 2.86, 4 at 2.89 and 1 at 3.02 Å) [SnS₆ octahedron]", "S1": "2 Sn at 2.86 Å and 4 Ca at 2.89 Å", "S2": "1 Ca at 2.83 Å and 5 Sn (4 at 2.89 and 1 at 3.02 Å)"}, "lowest_mixture_of_other_formulas": [{"formula": "SnS", "space_group": "Pnma", "share_of_atoms": 0.667, "formation_energy_eV_per_atom": -0.488, "structure_is_from": "the Materials Project"}, {"formula": "CaS", "space_group": "Fm-3m", "share_of_atoms": 0.333, "formation_energy_eV_per_atom": -2.461, "structure_is_from": "the Materials Project"}], "energy_above_that_mixture_meV_per_atom": 75}, "notes_on_the_results": {"notes": ["With a gap as narrow as this crystal's, r²SCAN can put the wrong valley lowest, as it does in Ge.", "Through its 6 S, Ca shares edges with 4 Ca and 8 Sn, and corners with 4 Ca (Ca–S–Ca 180°) and 2 Sn. Through its 6 S, Sn shares edges with 4 Ca and 8 Sn, and corners with 1 Ca and 5 Sn (Sn–S–Sn 179 to 180°).", "The relaxed crystal is itself among the listed phases, one from Alexandria.", "No moments survive from a start with parallel spins.", "The band gap is indirect, from a point near k = (0.51, 0, 0) to a point near k = (0.48, 0, 0.71). At their nearest, the two edges' k-points lie 0.11 Å⁻¹ apart. The least direct gap lies at a point near k = (0.51, 0, 0). Here k is in the reciprocal axes of the conventional cell.", "In r²SCAN, a gap as narrow as this crystal's is often half the real one, or less."]}, "run_times": {"relaxation_and_ground_state": ["The learned potential PET-MAD, first guess at the structure, which DFT may not use (6 atoms): 12 s on 4 vCPUs (AMD EPYC).", "r²SCAN single point, 2 runs (6 atoms): 4 s (72 k-points) and 9 s (64 k-points, spin-polarised) on 4 vCPUs (AMD EPYC).", "r²SCAN relaxation, 2 runs (6 atoms): 7 s (243 k-points, 4 steps) and 9 s (147 k-points, 6 steps) on 4 vCPUs (AMD EPYC).", "r²SCAN single point with band energies, 4 runs (6 atoms, 144 k-points): from 4 s (bands at 30 k-points) to 7 s (bands at 88 k-points) on 4 vCPUs (AMD EPYC), summing to 21 s.", "r²SCAN+SOC single point with band energies (6 atoms, 72 k-points, bands at 11 k-points): 7 s on 4 vCPUs (AMD EPYC).", "Together these used 4.6 vCPU-minutes."]}}